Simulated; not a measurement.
{"formula": "CsK2Ag3Sb2", "space_group": "R-3m", "property": "spin–orbit splittings at the band edges", "method": {"name": "r²SCAN with spin–orbit coupling", "program": "dft", "known_error": "In our tests on 11 semiconductors with no atom heavier than tellurium, r²SCAN's split-off energies were typically 5% under the measured ones (in Carrier and Wei, arXiv:cond-mat/0403409), while its gaps are usually too narrow, and its spin splittings have had only one test against measurement (Sakano et al., arXiv:1205.3005)."}, "notes": ["The bands, and so the gap, were made self-consistent with spin–orbit coupling, with no atom moved.", "The crystal has an inversion, which with time reversal keeps every level twofold, so no band's spins are split.", "Coordinates of k are in the reciprocal axes of the conventional cell.", "The remaining notes are on the crystal's structure and ground state.", "The gap in r²SCAN+rVV10 is typically 20 to 30% too narrow, by our tests.", "With spin–orbit coupling a gap in r²SCAN+rVV10 is usually too narrow, so it needn't be nearer the real one than the gap without."], "structure": {"cell": {"a": 6.194, "c": 22.913}, "sites": [["Cs", "3a", 0, 0, 0], ["K", "6c", 0, 0, 0.4138], ["Ag", "9d", 0.5, 0, 0.5], ["Sb", "6c", 0, 0, 0.2554]], "relaxed_in": "r²SCAN+rVV10", "starting_structure": "a calculated one from the Open Quantum Materials Database"}, "values": {"r²SCAN_gap_without_the_coupling_eV": 1.31, "r²SCAN_gap_with_the_coupling_eV": 1.18, "valence_top_at": "zone-boundary point k = (0, 0, 1.5)", "conduction_bottom_at": "zone-boundary point k = (0, 0, 1.5)", "valence_spin_splitting_meV": 0, "valence_spin_splitting_coefficient_α_eV_Å": 0, "conduction_spin_splitting_meV": 0, "conduction_spin_splitting_coefficient_α_eV_Å": 0}, "ground_state": {"method": "r²SCAN+rVV10", "program": "dft", "energy_above_hull_meV_per_atom": 0, "magnetic_order": "none"}, "notes_on_the_results": {"notes": ["Without the coupling, neither edge is a threefold level that lies clear of the other bands, so no split-off energy is given."]}, "run_times": {"this_property": ["r²SCAN single point, 2 runs (8 atoms): 5 s (49 k-points) and 17 s (196 k-points) on 4 vCPUs (Intel Xeon).", "r²SCAN single point with band energies, 2 runs (8 atoms, 49 k-points): 17 s (bands at 48 k-points) and 17 s (bands at 26 k-points) on 4 vCPUs (Intel Xeon).", "r²SCAN+SOC single point with band energies (8 atoms, 49 k-points, with a search for the band edges over many further k-points): 12 s on 16 vCPUs (Intel Xeon).", "Together these used 6.9 vCPU-minutes."]}}